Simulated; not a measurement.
{"formula": "Y3PdO6", "space_group": "R-3", "property": "magnetic ground state among collinear orders", "method": {"name": "r²SCAN", "program": "dft", "known_error": "On insulators without a U in our tests, it told rightly whether a magnet has a net moment or is an antiferromagnet in 124 of 135, missed measured ordered moments by 0.4 μB on average, and gave an order to 9 of 22 that really have none. Its competing phases and elements may have used any of our builds. Put on one zero, their energies agreed within 0.13 meV per atom in nine of ten, but about one magnetic run in fifty ended in another state."}, "notes": ["The moments are spins alone, and a site's is that within a sphere whose radius is about 0.4 of its atom's shortest bond.", "A label such as Pd2 counts that element's sites, in the structure's order."], "caution": "Some of these results are doubtful; see the notes after them.", "values": {"magnetic_order": "antiferromagnetic", "kind_of_order_is_decided_in_this_method": false, "net_moment_μB_per_formula_unit": 0.0, "site_moments_μB": {"Pd2": [1.3, -1.3], "O1": [0.09, -0.09]}, "list_of_orders": [{"order": "the ground state's order (spins opposed in all of the Pd2–Pd2 pairs at 6.57 Å)", "energy_meV_per_magnetic_atom": -0.4}, {"order": "spins opposed in 2/3 of the Pd2–Pd2 pairs at 6.57 Å", "energy_meV_per_magnetic_atom": -0.3}, {"order": "spins opposed in 1/3 of the Pd2–Pd2 pairs at 6.57 Å", "energy_meV_per_magnetic_atom": -0.2}, {"order": "parallel spins", "energy_meV_per_magnetic_atom": 0}]}, "structure": {"cell": {"a": 9.504, "c": 10.855}, "sites": [["Y", "18f", 0.044, 0.268, 0.2044], ["Pd", "3a", 0, 0, 0], ["Pd", "3b", 0, 0, 0.5], ["O", "18f", 0.0286, 0.2272, 0.4039], ["O", "18f", 0.0291, 0.1804, 0.8845]], "relaxed_in": "r²SCAN", "starting_structure": "a calculated one from the Alexandria database"}, "ground_state": {"method": "r²SCAN", "program": "dft", "energy_above_hull_meV_per_atom": 87}, "notes_on_the_results": {"notes": ["By their coarse meshes of k-points, the list's energies can be several meV off.", "The lowest orders that were compared lie within 1 meV per magnetic atom of each other, so in this method the crystal would order only below about 10 K, if at all, unless other pairs of spins couple more strongly.", "The magnetic order is undecided, since the lowest states are too close to rank with confidence. One of them has a net moment of 1.0 μB per formula unit, and the values are for another. Spins are opposed in all of the Pd2–Pd2 pairs at 6.57 Å and in none at 9.08 Å. The spins form alternating (001) layers, 3.6 Å apart. With its spins parallel, the net moment is 1.00 μB per formula unit, which counts the spin outside the spheres too.", "This is the lowest state found from five collinear starts. The list's distances and energies, per magnetic atom, are from rougher runs with fewer k-points, on the structure relaxed from parallel spins. With the full k-points, and relaxed only where that promised a gain, this state lies 0.3 meV per magnetic atom below parallel spins. Relaxing this order promised next to no gain, so its structure is the one to which the parallel start relaxed. The gap depends on the order: in r²SCAN and on the same k-points, another state, with a net moment of 1.0 μB per formula unit, has a gap that is 0.08 eV narrower. The list leaves out the state without moments, which lies at +893. The atoms that count as magnetic here are half of the Pd.", "Without a U, the gap in r²SCAN of a compound with moments on an open d shell can be several times too narrow."]}}